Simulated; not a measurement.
{"material": "amorphous Si₂₃Te₇₇", "nominal_atomic_percent": {"Si": 23.0, "Te": 77.0}, "how_its_cells_were_made": "A learned potential (a NEP) cooled 6 melts of about 100 atoms (starting temperature 1200 K) at 0.7 K/ps, under 0.3 GPa, and another, PET-MAD, annealed them. VASP, in r²SCAN+rVV10 without spin, then relaxed each glass's atoms and volume at 0 K. The melts were cooled under a load, which was chosen to bring six trial glasses near their measured densities. So fast a quench leaves more disorder than a real glass has, and the composition may really crystallise or unmix.", "cells": 6, "density": {"method": "The volume that VASP's r²SCAN+rVV10 gave after the learned potential's quench.", "known_error": "It was about 4% under the measured density in 32 chalcogenide glasses and films.", "g_per_cm3": 4.78}, "thermal_conductivity": {"method": "Calculated by the harmonic theory of Allen and Feldman, in r²SCAN+rVV10 without spin, by our plane-wave PAW DFT code. That relaxed each cell's atoms again at its volume, to 0.003 eV/Å, and found its force constants by perturbation theory, at 300 eV and Γ. They were interpolated to 4×4×4 wavevectors, with the long-ranged forces of the Born charges. Those forces are left out in cells 2 and 6, where the filled and empty levels at that k-point, which may be a defect's, lie within 0.5 eV, and the levels there are smeared by 0.05 eV. A mode's diffusivity sums its couplings to the others by the heat flux, and we gave that sum's delta function a Gaussian's standard deviation of 0.29 to 0.3 meV, which is four spacings of the lower half of the modes. The modes have Bose–Einstein statistics, and the structure is frozen at every temperature. Anharmonicity, the long free paths of sound waves, any electrons' heat and a film's interfaces are left out.", "known_error": "It usually reads low, and it failed its check on changes. For about 35 chalcogenide glasses and films at room temperature, it gave a median of about 0.75 of the measured value, and 0.6 to 1.15 for eight in ten. Most bulk selenides read about 0.7, as did Ge₂Sb₂Te₅, the best-measured film, while one laboratory's films and two Te-rich glasses mostly read high. It followed the changes among bulk Ge–Ga–Se glasses, but among like tellurides it did worse than assuming none. Other temperatures are unchecked, and many such glasses soften or crystallise below 600 K.", "numerical_tests": "In tests on about ten chalcogenide cells, another k-point moved the value at 300 K by up to 4%, and the recommended 500 eV by about 1% at most. Leaving out the Born charges' forces lowered it by 2 to 6%. VASP's force constants, with our own sum, gave 7% more in one cell. Twice the atoms moved GeSe₂'s by −1 ± 3%.", "cautions": ["Some of these results are doubtful; see the notes after them."], "at_300_k_w_per_m_k": 0.113, "its_standard_error_over_the_cells": 0.002, "by_cell_at_300_k_w_per_m_k": {"1": 0.105, "2": 0.112, "3": 0.113, "4": 0.109, "5": 0.113, "6": 0.122}, "thermal_diffusivity_at_300_k_mm2_per_s": 0.105, "by_temperature_w_per_m_k": {"100 K": 0.105, "150 K": 0.109, "200 K": 0.111, "250 K": 0.112, "300 K": 0.113, "400 K": 0.113, "500 K": 0.114, "600 K": 0.114}, "notes_on_the_results": {"cautions": ["In cells 4 and 6, some interpolated modes away from Γ are imaginary, and are left out."]}}, "minimum_thermal_conductivity": {"method": "Cahill and Pohl's formula, for comparison, with the speeds of sound from Voigt's averages of VASP's r²SCAN+rVV10 elastic constants. For those a learned potential proposed how the ions follow a strain.", "known_error": "It reads high. For about 35 chalcogenides, the value at 300 K was a median 1.3 times the measured one, and 1.1 to 2.1 for eight in ten. Such cells' Young's moduli average about 14% under the measured ones, so the speeds are probably a little low.", "longitudinal_and_transverse_speeds_km_per_s": [2.15, 1.17], "at_300_k_w_per_m_k": 0.22, "at_high_temperature_w_per_m_k": 0.23}, "thermodynamics": {"method": "Our harmonic sums over the same r²SCAN+rVV10 modes of our DFT code, at constant volume.", "known_error": "They weren't checked against measurements. They leave out anharmonicity, expansion, the glass transition and the configurational entropy.", "heat_capacity_j_per_g_k": {"100 K": 0.171, "150 K": 0.196, "200 K": 0.21, "250 K": 0.219, "300 K": 0.224, "400 K": 0.23, "500 K": 0.233, "600 K": 0.234}, "vibrational_entropy_at_300_k_j_per_k_and_mole_of_atoms": 44.7, "zero_point_energy_mev_per_atom": 26.3}, "vibrations": {"method": "Our sums over the same harmonic r²SCAN+rVV10 modes and Allen–Feldman diffusivities of our DFT code, with the cells pooled. A participation ratio is 1 where all atoms share a mode's energy equally.", "known_error": "They weren't checked against measurements. In four cells of various glasses, VASP's wavenumbers agreed within about 5 cm⁻¹ (root mean square). So small a cell describes the lowest band poorly, and overstates a localised mode's participation ratio.", "columns": ["per cent of the modes", "their mean diffusivity in mm²/s", "per cent of the conductivity at 300 K", "their mean participation ratio at Γ", "per cent of the infrared intensity at Γ, by the Born charges of cells 1, 3, 4 and 5"], "by_wavenumber_per_cm": {"0 to 50": [22.8, 0.258, 59.5, 0.39, 3.2], "50 to 100": [32.2, 0.102, 32.8, 0.36, 8.9], "100 to 150": [13.7, 0.023, 3.2, 0.15, 7.8], "150 to 200": [8.5, 0.008, 0.7, 0.06, 4.9], "200 to 250": [1.1, 0.001, 0.0, 0.04, 1.8], "250 to 300": [1.3, 0.004, 0.0, 0.03, 7.5], "300 to 350": [10.0, 0.025, 2.1, 0.07, 45.1], "350 to 400": [9.1, 0.023, 1.7, 0.07, 20.1], "400 to 450": [0.4, 0.0, 0.0, 0.03, 0.3], "450 to 500": [1.1, 0.0, 0.0, 0.02, 0.4]}}, "dielectric_response": {"method": "Perturbation theory in r²SCAN+rVV10 by our DFT code, on one shifted k-point, with the ions' part from the harmonic modes at Γ. One soft mode can dominate that part in a cell, so these are medians over cells 1, 3, 4 and 5.", "known_error": "These weren't checked against measurements, and defect levels in a quenched cell's gap can inflate them. In 99 chalcogenide cells the electronic constant was a median 6% above that of a method in VASP, and the static one 9%. In cells 3, 4 and 5, the program warned that the k-points may be too few for this response.", "electronic_dielectric_constant": 10.7, "static_dielectric_constant": 17.5, "mean_born_charges_e": {"Si": 1.89, "Te": -0.56}}, "run_times": ["r²SCAN+rVV10 relaxation, perturbation theory with a field and Allen–Feldman sums in our DFT code, 4 runs (100 atoms): 2,844 to 3,060 s each on 16 vCPUs (AMD EPYC).", "r²SCAN+rVV10 relaxation, perturbation theory and Allen–Feldman sums in our DFT code, 2 runs (100 atoms): 2,881 to 2,914 s each on 16 vCPUs (AMD EPYC)."]}